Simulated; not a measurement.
{"formula": "K3NaCr2Br9", "space_group": "P-3m1", "property": "electric field gradients and quadrupole couplings", "method": {"name": "r²SCAN+U+rVV10 (U = 1 eV on Cr)", "program": "dft", "known_error": "In our tests on 74 crystals, none a known magnet or with a U, 83 quadrupole couplings lay typically 10% from the measured ones, but small ones can be far off, and in four salts with nearly degenerate d orbitals Fe's Mössbauer splittings were mostly 1.6 to 3 times too large."}, "notes": ["The gradients are for atoms at rest. Vzz is the tensor's principal value of largest size. A coupling is the size of eQVzz/h, for the isotope's tabulated quadrupole moment Q (Stone, IAEA, INDC(NDS)-0833, 2021). A site's number counts its element's sites in the structure's order.", "The remaining notes are on the crystal's structure and ground state.", "In our tests on five chlorides and bromides, the gap in r²SCAN with a U was up to 1.5 eV too narrow.", "r²SCAN+U+rVV10 can choose the wrong magnetic order, or give one to a crystal that really has none."], "caution": "The crystal's structure or ground state is in some doubt; see the notes after the results.", "values": {"sites": {"K1": {"Vzz_1e21_V_per_m2": -0.29, "asymmetry": 0.63, "isotope": "39K", "quadrupole_coupling_size_MHz": 0.426, "highest_NQR_line_MHz": 0.227}, "K2": {"Vzz_1e21_V_per_m2": 0.26, "asymmetry": 0.28, "isotope": "39K", "quadrupole_coupling_size_MHz": 0.378, "highest_NQR_line_MHz": 0.191}, "Na": {"Vzz_1e21_V_per_m2": -0.28, "asymmetry": 0.21, "isotope": "23Na", "quadrupole_coupling_size_MHz": 0.703, "highest_NQR_line_MHz": 0.354}, "Cr": {"Vzz_1e21_V_per_m2": -5.34, "asymmetry": 0.02, "isotope": "53Cr", "quadrupole_coupling_size_MHz": 19.4, "highest_NQR_line_MHz": 9.68}, "Br1": {"Vzz_1e21_V_per_m2": 33.8, "asymmetry": 0.01, "Vzz_axis": "towards a neighbouring Cr", "isotope": "79Br", "quadrupole_coupling_size_MHz": 252, "highest_NQR_line_MHz": 126}, "Br2": {"Vzz_1e21_V_per_m2": 23.7, "asymmetry": 0.03, "Vzz_axis": "along its bonds to Cr and Na", "isotope": "79Br", "quadrupole_coupling_size_MHz": 177, "highest_NQR_line_MHz": 88.4}}}, "structure": {"cell": {"a": 7.432, "c": 9.195}, "sites": [["K", "1a", 0, 0, 0], ["K", "2d", "1/3", "2/3", 0.344], ["Na", "1b", 0, 0, 0.5], ["Cr", "2d", "1/3", "2/3", 0.8358], ["Br", "3e", 0.5, 0, 0], ["Br", "6i", 0.1724, 0.8276, 0.6813]], "relaxed_in": "r²SCAN+U+rVV10 (U = 1 eV on Cr)", "starting_structure": "a calculated one from the Alexandria database"}, "ground_state": {"method": "r²SCAN+U+rVV10", "program": "dft", "energy_above_hull_meV_per_atom": 55, "magnetic_order": "ferromagnetic", "kind_of_order_is_decided_in_this_method": false}, "notes_on_the_results": {"notes": ["By Löwdin's projections, Br1's p orbital along the axis of Vzz holds 1.65 electrons, and the two across it 1.94 each on average; Br2's p orbital along the axis of Vzz holds 1.71 electrons, and the two across it 1.94 each on average. These counts move charge from anions to cations, so they compare only between sites with like neighbours, and to about 0.03 electron. In our tests such counts followed large changes of a gradient, but not always those of about 10%.", "The gradients are those of the magnetic state, whose order, uneven filling of the orbitals or slight distortion can give a site a gradient or an asymmetry that the structure's symmetry forbids. Where it makes a site's atoms differ, the largest is given. Vzz runs from +31.0 to +33.8 at Br1 and from +17.1 to +23.7 at Br2. An NQR line leaves out the hyperfine field of that order, which would split it.", "The remaining notes are on the crystal's structure and ground state.", "The magnetic order is undecided, since an order that lay near or below parallel spins in rougher runs has no final run on this structure.", "A distortion to a lower symmetry strains the crystal by up to 1.1% and shifts atoms by up to 0.06 Å, which is averaged out in the structure that is given.", "The electrons with a U may settle in several states, and this is the lowest that a search found in this cell."]}, "run_times": {"this_property": ["r²SCAN+U+rVV10 single point with electric field gradients (30 atoms, 144 k-points, spin-polarised): 4.8 min on 16 vCPUs (Intel Xeon).", "r²SCAN+U+rVV10 single point (30 atoms, 144 k-points, spin-polarised): 14 min on 16 vCPUs (Intel Xeon).", "Together these used 5.0 vCPU-hours."]}}